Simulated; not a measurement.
{"formula": "Eu2AlH7", "space_group": "C2/c", "property": "electric field gradients and quadrupole couplings", "method": {"name": "r²SCAN", "program": "dft", "known_error": "In our tests on 74 crystals, none a known magnet or with a U, 83 quadrupole couplings lay typically 10% from the measured ones, but small ones can be far off, and in four salts with nearly degenerate d orbitals Fe's Mössbauer splittings were mostly 1.6 to 3 times too large."}, "notes": ["The gradients are for atoms at rest. Vzz is the tensor's principal value of largest size. A coupling is the size of eQVzz/h, for the isotope's tabulated quadrupole moment Q (Stone, IAEA, INDC(NDS)-0833, 2021). A site's number counts its element's sites in the structure's order.", "Spin–orbit coupling is left out, which can move the gradients at and beside Eu. In our tests it moved some heavy elements' by next to nothing, and Bi's in Bi₂Se₃ by over half.", "We haven't compared a gradient at Eu with measurement, so the known error doesn't cover it.", "The gradients are those of the magnetic state, whose order, uneven filling of the orbitals or slight distortion can give a site a gradient or an asymmetry that the structure's symmetry forbids. Where it makes a site's atoms differ, the largest is given. An NQR line leaves out the hyperfine field of that order, which would split it.", "Our tests had no ²H.", "The remaining notes are on the crystal's structure and ground state.", "r²SCAN can make the volume of a compound of divalent Eu 5% too small.", "r²SCAN puts europium's filled 4f states too high, so the real gap may be much wider than r²SCAN's.", "r²SCAN can choose the wrong magnetic order, or give one to a crystal that really has none."], "caution": "Some of these results are doubtful; see the notes after them.", "structure": {"cell": {"a": 13.266, "b": 9.534, "c": 7.785, "beta": 115.54}, "sites": [["Eu", "8f", 0.0937, 0.1733, 0.0193], ["Eu", "8f", 0.1366, 0.4292, 0.4779], ["Al", "8f", 0.1724, 0.1475, 0.6894], ["H", "8f", 0.0596, 0.4001, 0.1285], ["H", "8f", 0.072, 0.0395, 0.702], ["H", "8f", 0.0849, 0.1776, 0.4516], ["H", "8f", 0.0939, 0.2914, 0.7252], ["H", "8f", 0.2323, 0.2391, 0.3333], ["H", "8f", 0.2402, 0.0014, 0.6636], ["H", "8f", 0.2461, 0.3572, 0.0703]], "relaxed_in": "r²SCAN", "starting_structure": "a guess, made by putting other elements into another crystal's structure, and relaxing or resizing it with learned potentials"}, "values": {"sites": {"Eu1": {"Vzz_1e21_V_per_m2": 5.27, "asymmetry": 0.95, "isotope": "151Eu", "quadrupole_coupling_size_MHz": 115, "highest_NQR_line_MHz": 30.7}, "Eu2": {"Vzz_1e21_V_per_m2": 7.82, "asymmetry": 0.36, "isotope": "151Eu", "quadrupole_coupling_size_MHz": 171, "highest_NQR_line_MHz": 50.0}, "Al": {"Vzz_1e21_V_per_m2": 0.89, "asymmetry": 0.47, "Vzz_axis": "at 74° to the line to its nearest atom, an H", "isotope": "27Al", "quadrupole_coupling_size_MHz": 3.15, "highest_NQR_line_MHz": 0.909}, "H1": {"Vzz_1e21_V_per_m2": 0.054, "asymmetry": 0.82, "isotope": "2H", "quadrupole_coupling_size_MHz": 0.0037, "highest_NQR_line_MHz": 0.0036}, "H2": {"Vzz_1e21_V_per_m2": 0.49, "asymmetry": 0.19, "isotope": "2H", "quadrupole_coupling_size_MHz": 0.034, "highest_NQR_line_MHz": 0.027}, "H3": {"Vzz_1e21_V_per_m2": 0.49, "asymmetry": 0.31, "isotope": "2H", "quadrupole_coupling_size_MHz": 0.034, "highest_NQR_line_MHz": 0.028}, "H4": {"Vzz_1e21_V_per_m2": 0.32, "asymmetry": 0.6, "isotope": "2H", "quadrupole_coupling_size_MHz": 0.022, "highest_NQR_line_MHz": 0.02}, "H5": {"Vzz_1e21_V_per_m2": 0.47, "asymmetry": 0.5, "isotope": "2H", "quadrupole_coupling_size_MHz": 0.032, "highest_NQR_line_MHz": 0.028}, "H6": {"Vzz_1e21_V_per_m2": 0.52, "asymmetry": 0.37, "isotope": "2H", "quadrupole_coupling_size_MHz": 0.036, "highest_NQR_line_MHz": 0.03}, "H7": {"Vzz_1e21_V_per_m2": 0.54, "asymmetry": 0.13, "isotope": "2H", "quadrupole_coupling_size_MHz": 0.037, "highest_NQR_line_MHz": 0.029}}}, "ground_state": {"method": "r²SCAN", "program": "dft", "energy_above_hull_meV_per_atom": 0, "magnetic_order": "ferromagnetic"}, "notes_on_the_results": {"notes": ["By Löwdin's projections, Al's p orbital along the axis of Vzz holds 0.64 electrons, and the two across it 0.67 each on average. These counts move charge from anions to cations, so they compare only between sites with like neighbours, and to about 0.03 electron. In our tests an imbalance of under 0.2 electron followed the gradient poorly.", "Where the asymmetry is near 1, Vzz's sign and axis say little."]}, "run_times": {"this_property": ["r²SCAN single point with electric field gradients (40 atoms, 96 k-points, spin-polarised): 63 s on 16 vCPUs (AMD EPYC).", "r²SCAN single point (40 atoms, 96 k-points, spin-polarised): 67 s on 16 vCPUs (AMD EPYC).", "Together these used 35 vCPU-minutes."]}}